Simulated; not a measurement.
{"formula": "PdRuCl6", "space_group": "C2/m", "property": "band gap", "method": {"name": "HSE06, without phonons or spin–orbit coupling", "program": "dft", "known_error": "In our one test on a magnet of a 4d or 5d metal HSE06's gap was about 2 eV wider than the measured one, and in 44 magnetic insulators of 3d metals it missed by 0.7 eV on average."}, "notes": ["Whether the gap is direct is judged in the zone of the magnetic cell, which is twice as large as the crystal's primitive cell and folds its bands.", "The remaining notes are on the crystal's structure and ground state.", "r²SCAN+rVV10 can choose the wrong magnetic order, or give one to a crystal that really has none."], "caution": "The crystal's structure or ground state is in some doubt; see the notes after the results.", "structure": {"cell": {"a": 6.339, "b": 10.178, "c": 6.875, "beta": 122.52}, "sites": [["Pd", "2a", 0, 0, 0], ["Ru", "2c", 0, 0, 0.5], ["Cl", "4i", 0.423, 0, 0.7126], ["Cl", "8j", 0.0032, 0.157, 0.2452]], "relaxed_in": "r²SCAN+rVV10", "starting_structure": "a calculated one from the Alexandria database"}, "values": {"band_gap_eV": 1.85, "gap_type": "indirect", "least_direct_gap_eV": 1.98}, "ground_state": {"method": "r²SCAN+rVV10", "program": "dft", "energy_above_hull_meV_per_atom": 18, "band_gap_eV": 0.65, "magnetic_order": "antiferromagnetic"}, "notes_on_the_results": {"notes": ["The remaining notes are on the crystal's structure and ground state.", "The ground state leaves out spin–orbit coupling, which is strong on Ru, and can change or remove the moments, and with them the order and any gap."]}, "run_times": {"this_property": ["HSE06 single point with band energies (16 atoms, 18 k-points, bands at 10 k-points, spin-polarised): 29 s on 16 vCPUs (AMD EPYC)."]}}